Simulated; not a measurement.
{"step": "SiCl3OCH(CH3)2* → CH3CH(CH3)O* + SiCl3*", "face": "C49-TiSi₂(021)", "about": "Part of a network of reactions for the thermal atomic layer deposition of TiSi2 on itself. The slab was cut from the crystal at rev-vdW-DF2's lattice (a = 3.537, b = 13.585, c = 3.572 Å), and is 8.6 Å thick, with its lowest 56% of atoms held and Si outermost. In rev-vdW-DF2 it had the lowest surface energy, by only 0.1%, of 34 endings of 9 low-index faces that aren't polar, each in its smallest cell, at chemical potentials midway between those of the film's equilibria with its two neighbouring solids. In rev-vdW-DF2's tests of this slab with Cl, CO and an adatom, a finer k-mesh than the energies' moved an energy of adsorption by up to 0.010 eV (0.7%), a wider cell (where the site was the same) by 0.01 eV (0.8%), and more held layers by 0.04 eV (3.3%), where the percentages are of those energies' mean size. By rev-vdW-DF2's static energies this ending would take up more Si even at the film's Si-poor limit, so a lone fragment here binds to a face that would probably be partly covered. The solid TiSi2 of a cycle's reactions is the usual form, against which this one's static energy is -0.015 eV an atom in rev-vdW-DF2. The film is taken to be this form of the crystal, though it may grow in another, or be amorphous.", "method": "Plane-wave PAW DFT in our DFT code. rev-vdW-DF2 made the structures and vibrations, from starts that learned potentials proposed, and r²SCAN+rVV10, optB88-vdW and RPBE are single points on those structures. optB88-vdW is close kin to rev-vdW-DF2, so their agreement shows little, and RPBE has no dispersion, so it binds large fragments too weakly. A star marks what is adsorbed. Each fragment is alone in its cell on a clean face, where a film that grows is crowded and rough. Energies are electronic, with no zero-point energy unless they say so. The slab is Ti30Si60, with its lowest 50 atoms held, in a cell of 1.36 nm² by 27.5 Å, with a dipole correction. Its k-mesh is 2×2 shifted for structures and 3×3 for energies, which are extrapolated from a Gaussian smearing of 0.2 eV. Each energy had a search for lower electronic states. rev-vdW-DF2's also tested for a magnet, and the other methods have spin only where it found one. Wavenumbers are with the slab held still, so by the reduced mass the stretch of a bond to one of its atoms is too low, by up to about half where that atom is much the lighter. Reactants and products are each at their lowest found, and apart, from runs that aren't among those timed here. For a metal complex that any cycle doses, a whole silane, H2, O2, O3 and N2O, that is only among the forms in which it lands from the gas. Free molecules and solids were relaxed in rev-vdW-DF2 too, in cells and meshes of their own, and each method has one cutoff for them and the slab. Atoms count as bonded within 1.22 times the sum of their covalent radii plus 0.1 Å, and hollows of different stacking aren't told apart.", "search": "The learned potential PET-MAD began 36 scans and 80 guesses with the bonds half made, and refined the lowest. Another learned potential climbed from 32 copies of the lowest tops. DFT tried 3 of the lowest paths, and a lower one may exist. Moves between sites and conformers are taken to be faster than the step. One calculator jumped between all these structures, which is the likely cause of any warning on its trajectory's energy.", "known_errors": ["Against 15 barriers of small molecules on Ru, Rh, Ir and NiAl, derived from measurements (three are those of functionals that match molecular beams, one of them RPBE), the mean absolute error was 0.41 eV (46% of the mean size) in rev-vdW-DF2, 0.50 (55%) in r²SCAN+rVV10, 0.35 (39%) in optB88-vdW and 0.16 (18%) in RPBE. On average rev-vdW-DF2 put the 7 from the gas 0.56 eV (77%) too low, the 5 splittings on the surface 0.29 eV (31%) too low and the 3 recombinations 0.28 eV (22%) too high. In rev-vdW-DF2, 29 differences between them of over 0.2 eV (0.87 on average) were 58% off, and 86% had the right sign. So rev-vdW-DF2 missed our pass mark (0.2 eV and 25%, with differences under 50% off and 85% right in sign). RPBE met it. Trends between faces are barely tested. No measured case had a halogen, a precursor or a large ligand, or was on Mo or a silicide.", "A random 162 steps were searched again on PET-MAD alone, about three times as hard and from another seed. In rev-vdW-DF2 its top was over 0.1 eV lower (about 14% of a typical barrier) in 24, and that much higher in 11. Only 10 of the lower ones were converged saddles that lead to the products, and those were at most 0.5 eV lower.", "As a test of the program alone, VASP made r²SCAN+rVV10 single points on the same structures for 1099 steps of smaller fragments without spin. Its barriers differed from our DFT code's by a mean 0.004 eV (0.6% of their mean size), and by at most 0.03."], "outcome": "The top is a saddle that was converged on DFT's forces, with a negative curvature along its mode. DFT relaxations from its two sides gave the structures before and after it. Those could stop at 0.05 eV/Å, so either may be a shelf and no true minimum.", "top_above_the_reactants_eV": {"rev-vdW-DF2": 1.35, "r²SCAN+rVV10": 1.5, "optB88-vdW": 1.41, "RPBE": 1.84, "range": "0.49 eV, 32% of their mean size (0.15 eV without RPBE)"}, "top_above_the_free_molecule_eV": {"rev-vdW-DF2": 0.8, "r²SCAN+rVV10": 0.95, "optB88-vdW": 0.7, "RPBE": 2.09, "range": "1.39 eV, 122% of their mean size (0.25 eV without RPBE)", "signs": "agree"}, "reaction_energy_eV": {"rev-vdW-DF2": -0.96, "r²SCAN+rVV10": -1.06, "optB88-vdW": -0.9, "RPBE": -0.34, "range": "0.72 eV, 88% of their mean size (0.16 eV without RPBE)", "signs": "agree"}, "rates": {"about": "By transition-state theory, at kT/h over the highest in free energy of the top and the two sides, with no tunnelling, diffusion or count of equivalent paths. Where two fragments meet, a constant is per site, and is to be multiplied by both coverages. The adsorbate's atoms vibrate harmonically on a rigid slab, with imaginary modes and those under 50 cm⁻¹ raised to that, which understates the entropy of what is loosely bound.", "°C": [200, 300, 400], "forward": {"rev-vdW-DF2_zero_point_change_to_the_top_eV": -0.04, "rev-vdW-DF2_prefactor_over_the_top_at_300_°C_per_s": "1.6e+11", "log10_rate_constant_per_s": {"rev-vdW-DF2": [-2.8, -0.3, 1.4], "r²SCAN+rVV10": [-4.4, -1.7, 0.3], "optB88-vdW": [-3.4, -0.8, 1.0], "RPBE": [-8.0, -4.6, -2.3], "range": [5.2, 4.3, 3.7], "range_without_RPBE": [1.6, 1.4, 1.1]}}, "backward": {"rev-vdW-DF2_zero_point_change_to_the_top_eV": -0.02, "rev-vdW-DF2_prefactor_over_the_top_at_300_°C_per_s": "6.0e+11", "log10_rate_constant_per_s": {"rev-vdW-DF2": [-12.7, -8.4, -5.4], "r²SCAN+rVV10": [-15.3, -10.6, -7.2], "optB88-vdW": [-12.6, -8.3, -5.3], "RPBE": [-11.2, -7.2, -4.4], "range": [4.1, 3.4, 2.8], "range_without_RPBE": [2.7, 2.3, 1.9]}}, "from_the_gas": {"about": "Of an ideal gas that is trapped at every collision, and then either leaves or takes this step, on 15 sites a nm².", "collisions_per_site_and_s_at_10_Pa": [5800.0, 5300.0, 4900.0], "log10_chance_per_collision": {"rev-vdW-DF2": [-14.6, -13.0, -11.8], "r²SCAN+rVV10": [-16.2, -14.3, -13.0], "optB88-vdW": [-13.6, -12.2, -11.1], "RPBE": [-28.4, -24.4, -21.5], "range": [14.8, 12.2, 10.4], "range_without_RPBE": [2.6, 2.1, 1.9]}}}, "in_rev-vdW-DF2": {"apart": {"SiCl3OCH(CH3)2*": "no bond to the slab", "CH3CH(CH3)O*": "O to 1 Si and 1 Ti", "SiCl3*": "Si to 1 Si"}, "along_the_path": {"before": {"eV_against_the_top_on_the_structures_mesh": -1.3, "parting_O11–Si12_Å": 1.62, "bonded": "no bond to the slab"}, "top": {"eV_against_the_top_on_the_structures_mesh": 0.0, "parting_O11–Si12_Å": 1.84, "bonded": "O to 1 Si; Si to 1 Si"}, "after": {"eV_against_the_top_on_the_structures_mesh": -1.29, "parting_O11–Si12_Å": 3.66, "bonded": "O to 1 Si; Si to 1 Si"}}, "at_the_top": {"bonds_to_the_slab_Å": {"O11–Si(s)": [1.91], "Si12–Si(s)": [2.61]}, "own_bonds_Å": {"C1–C5": 1.51, "C5–C7": 1.51, "C5–O11": 1.54, "O11–Si12": 1.84, "Si12–Cl13": 2.16, "Si12–Cl14": 2.1, "Si12–Cl15": 2.12}, "bader_charge_e": -0.56, "bader_charges_e": {"C1": 0.02, "C5": 0.33, "C7": 0.02, "O11": -1.37, "Si12": 2.44, "Cl13": -0.7, "Cl14": -0.72, "Cl15": -0.72}, "work_function_eV": {"clean": 4.95, "with_it": 5.12}, "largest_move_of_a_slab_atom_Å": 0.24, "wavenumbers_cm-1": "58i 23 38 44 71 95 105 126 144 159 178 198 217 221 244 261 330 378 407 431 441 495 559 637 861 906 915 1071 1140 1160 1309 1338 1354 1370 1418 1431 1433 1453 2849 2946 2951 3002 3011 3052 3063", "structure_Å": "C1 0.00 0.00 3.25; H2 -0.42 -0.80 2.62; H3 -0.54 0.02 4.20; H4 1.06 -0.25 3.44; C5 -0.04 1.33 2.53; H6 0.62 1.28 1.64; C7 0.39 2.54 3.34; H8 1.45 2.38 3.62; H9 0.34 3.46 2.74; H10 -0.19 2.67 4.26; O11 -1.40 1.56 1.84; Si12 -2.92 2.35 2.51; Cl13 -5.01 1.78 2.58; Cl14 -2.59 4.37 2.96; Cl15 -2.63 1.55 4.45; Si(s) -1.34 0.80 0.09; Si(s) -3.67 2.97 0.09"}}, "notes": ["SiCl3OCH(CH3)2* is taken as it lands from the gas, with no full bond from its Si to the slab. A form with one may be much lower, and may be the one in which it lands on another face.", "In RPBE the reactant lies above the free molecule at this structure, so that method's rates here mean little."], "run_times": ["a search for a fragment's poses with the learned potential PET-MAD (105 atoms): 1,162 s on 16 vCPUs (Intel Xeon).", "a search for a step's saddles with the learned potential PET-MAD (105 atoms): 4,728 s on 16 vCPUs (AMD EPYC).", "rev-vdW-DF2 search for a saddle and its ends in our DFT code, with the learned potential PET-MAD choosing the steps, 2 runs (105 atoms): 651 to 7,158 s each on 16 vCPUs (AMD EPYC).", "rev-vdW-DF2 relaxation of a slab in our DFT code (90 atoms): 52 s on 16 vCPUs (Intel Xeon).", "rev-vdW-DF2 single point on a slab in our DFT code, with a search for lower electronic states, 3 runs (90 to 105 atoms): 22 to 497 s each on 16 vCPUs (AMD EPYC).", "r²SCAN+rVV10 single point on a slab in our DFT code, with a search for lower electronic states, 2 runs (90 to 105 atoms): 124 to 292 s each on 16 vCPUs (AMD EPYC, Intel Xeon).", "optB88-vdW single point on a slab in our DFT code, with a search for lower electronic states, 2 runs (90 to 105 atoms): 68 to 75 s each on 16 vCPUs (AMD EPYC, Intel Xeon).", "RPBE single point on a slab in our DFT code, with a search for lower electronic states, 2 runs (90 to 105 atoms): 36 to 38 s each on 16 vCPUs (AMD EPYC).", "searches for saddles and their ends with a learned potential, and not DFT (105 atoms): 21 s on one shared H100.", "rev-vdW-DF2 force constants of an adsorbate by finite differences in our DFT code, 3 runs (105 atoms): 1,006 to 1,073 s each on 16 vCPUs (AMD EPYC, Intel Xeon)."]}